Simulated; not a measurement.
{"formula": "YRhAl", "space_group": "P-62m", "property": "plasma frequency and Fermi velocity", "method": {"name": "r²SCAN", "program": "The DFT code and BoltzTraP2 26.3.1", "known_error": "In our tests on 28 metals, its plasma frequencies missed the measured ones by 13% in the median and were mostly too high, most of all in the magnets Fe and FeSn, at 1.7 and 2.6 times the measured."}, "notes": ["BoltzTraP2 interpolated the bands from 252 irreducible k-points. The sums over the Fermi surface are at 300 K, without spin–orbit coupling. The plasma frequency is Drude's, unscreened. All electrons are taken to have one mean free path λ, which isn't calculated. Correlations that make electrons heavier are left out."], "caution": "The crystal's structure or ground state is in some doubt; see the notes after the results.", "structure": {"cell": {"a": 7.07, "c": 3.966}, "sites": [["Y", "3f", 0.4156, 0, 0], ["Rh", "1a", 0, 0, 0], ["Rh", "2d", "1/3", "2/3", 0.5], ["Al", "3g", 0.7619, 0, 0.5]], "relaxed_in": "r²SCAN", "starting_structure": "a calculated one from the Alexandria database"}, "values": {"plasma_frequency_eV": 3.44, "rms_fermi_velocity_1e5_m_per_s": 3.66, "resistivity_times_mean_free_path_1e-16_ohm_m2": 16.8, "lowest_plasma_frequency_eV": 2.8, "highest_plasma_frequency_eV": 4.45, "resistivity_times_mean_free_path_along_best_axis_1e-16_ohm_m2": 9.41, "resistivity_times_mean_free_path_along_worst_axis_1e-16_ohm_m2": 27.7}, "ground_state": {"method": "r²SCAN", "program": "dft", "energy_above_hull_meV_per_atom": 37, "magnetic_order": "none"}, "notes_on_the_results": {"notes": ["The plasma frequency is 2.80 eV in the ab plane and 4.45 along c, with a root mean square of 3.44. On their own k-mesh, these sums have 0.65 states per eV and atom at the Fermi level.", "The resistivity times λ is 27.7 × 10⁻¹⁶ Ω m² in the ab plane and 9.41 along c, with a harmonic mean of 16.8.", "The remaining notes are on the crystal's structure and ground state.", "The crystal lies 37 meV per atom above another structure of this formula, one built by analogy with a form of HoRhAl, in space group Pnma."]}, "run_times": {"this_property": ["r²SCAN single point with band energies (9 atoms, 360 k-points, bands at 56 k-points): 34 s on 4 vCPUs (Intel Xeon).", "r²SCAN single point with band energies, 4 runs (9 atoms, 360 k-points): from 8 s (bands at 252 k-points) to 19 s (bands at 320 k-points) on 16 vCPUs, summing to 51 s.", "BoltzTraP2, band interpolation and Boltzmann transport, 3 runs (9 atoms, 6 bands): from 4 s (56 irreducible k-points) to 5 s (252 irreducible k-points) on 4 vCPUs (AMD EPYC), summing to 13 s.", "Together these used 17 vCPU-minutes."]}}